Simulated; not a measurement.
{"formula": "TlGa(SeO4)2", "space_group": "C2/m", "property": "relaxed structure and formation energy", "method": {"name": "r²SCAN", "program": "our DFT code", "known_error": "On oxides and halides in our tests, it missed measured formation enthalpies by 0.07 eV per atom and volumes by 1% on average. Its competing phases and elements may have used any of our builds. Put on one zero, their energies agreed within 0.13 meV per atom in nine of ten, but about one magnetic run in fifty ended in another state."}, "notes": ["A learned potential took the relaxation's first steps, and DFT finished it. No distortion of lower symmetry was looked for, except any that an order of spins or orbitals brings, so the crystal may be unstable against one.", "The values with spin–orbit coupling rest on a further run, with no atom moved. All the others leave it out. In our tests on six compounds, our DFT code and VASP differed by 0.01 eV per atom on average in the coupling's effect on the formation energy.", "The hull is built from a list of measured and predicted phases of these elements, in the same method. Most of those were relaxed by a learned potential and then loosely by DFT, which in a few left the potential's cell as it was.", "Without spin–orbit coupling, which lowers free atoms of Tl, Pb, Bi and Po, the cohesive energy is too high.", "A label such as O1 counts that element's sites, in the structure's order.", "The formation energy is relative to hcp Tl, α-Ga, trigonal Se and O₂ molecules.", "The gap in r²SCAN is typically 20 to 30% too narrow, by our tests."], "structure": {"cell": {"a": 8.254, "b": 5.38, "c": 8.275, "beta": 96.23}, "sites": [["Tl", "2a", 0, 0, 0], ["Ga", "2c", 0, 0, 0.5], ["Se", "4i", 0.3767, 0, 0.6899], ["O", "4i", 0.2359, 0, 0.5327], ["O", "4i", 0.3146, 0, 0.8684], ["O", "8j", 0.0053, 0.2523, 0.326]], "relaxed_in": "r²SCAN", "before_relaxation": {"source": "a calculated one from the Alexandria database", "space_group": "C2/m", "cell": {"a": 8.465, "b": 5.447, "c": 8.52, "beta": 95.38}, "sites": [["Tl", "2a", 0, 0, 0], ["Ga", "2c", 0, 0, 0.5], ["Se", "4i", 0.3721, 0, 0.6882], ["O", "4i", 0.2334, 0, 0.5339], ["O", "4i", 0.3115, 0, 0.8657], ["O", "8j", 0.0099, 0.251, 0.3277]]}}, "values": {"formation_energy_eV_per_atom": -1.033, "energy_above_hull_meV_per_atom": 0, "cohesive_energy_eV_per_atom": 3.76, "band_gap_eV": 3.69, "gap_is_direct": false, "least_direct_gap_eV": 3.92, "density_g_per_cm3": 5.09, "volume_Å3_per_atom": 15.22, "magnetic_order": "none", "formation_energy_with_spin_orbit_eV_per_atom": -1.014, "band_gap_with_spin_orbit_eV": 3.67, "least_direct_gap_with_spin_orbit_eV": 3.9, "dimensions_of_bonding": 3, "is_polar": false, "nearest_neighbours_Å": {"Se–O": 1.62, "Ga–O": 1.94, "Tl–O": 2.92}, "neighbours": {"Tl": "10 O (2 at 2.92, 4 at 3.02 and 4 at 3.23 Å)", "Ga": "6 O (2 at 1.94 and 4 at 1.98 Å) [GaO₆ octahedron, angles 86 to 94°]", "Se": "4 O (1 at 1.62, 1 at 1.65 and 2 at 1.66 Å) [SeO₄ tetrahedron, angles 106 to 117°]", "O1": "1 Se at 1.65 Å and 1 Ga at 1.94 Å (Se–O–Ga 136°)", "O2": "1 Se at 1.62 Å and 3 Tl (1 at 2.92 and 2 at 3.23 Å)", "O3": "1 Se at 1.66 Å, 1 Ga at 1.98 Å (Se–O–Ga 132°) and 1 Tl at 3.02 Å"}, "lowest_mixture_of_other_formulas": [{"formula": "TlSeO4", "space_group": "R-3", "share_of_atoms": 0.5, "formation_energy_eV_per_atom": -0.776, "structure_is_by_analogy": true}, {"formula": "Ga2(SeO4)3", "space_group": "R-3", "share_of_atoms": 0.236, "formation_energy_eV_per_atom": -1.039, "structure_is_by_analogy": true}, {"formula": "Ga2(SeO3)3", "space_group": "P6_3/m", "share_of_atoms": 0.194, "formation_energy_eV_per_atom": -1.233, "structure_is_by_analogy": true}, {"formula": "Ga2O3", "space_group": "C2/m", "share_of_atoms": 0.069, "formation_energy_eV_per_atom": -2.087, "structure_is_from": "the Materials Project"}], "energy_above_that_mixture_meV_per_atom": -15}, "notes_on_the_results": {"notes": ["Through its 10 O, Tl shares edges with 6 Tl, 2 Ga and 4 Se, and corners with 2 Se. Through its 6 O, Ga shares edges with 2 Tl, and corners with 6 Se. Through its 4 O, Se shares edges with 2 Tl, and corners with 1 Tl and 3 Ga.", "Learned potentials relaxed some other structures of this formula and put them higher, and DFT didn't calculate them. The nearest is in space group P321, and is estimated to lie about 60 meV per atom higher.", "The relaxed crystal is itself among the listed phases, one from Alexandria.", "No moments survive from a start with parallel spins.", "The band gap is indirect, from a point near k = (0.03, 0.46, −0.49) to the zone-boundary point k = (0, 0, 0.5). The least direct gap lies at the zone-boundary point k = (0, 0, 0.5). Here k is in the reciprocal axes of the conventional cell."]}, "run_times": {"relaxation_and_ground_state": ["The learned potential PET-MAD, first guess at the structure, which DFT may not use (12 atoms): 11 s on 4 vCPUs (AMD EPYC).", "Our DFT code, r²SCAN single point, 2 runs (12 atoms): 11 s (36 k-points) and 22 s (50 k-points, spin-polarised) on 4 vCPUs (Intel Xeon).", "Our DFT code, r²SCAN relaxation (12 atoms, 50 k-points, 8 steps): 32 s on 4 vCPUs (Intel Xeon).", "Our DFT code, r²SCAN relaxation (12 atoms, 240 k-points, 2 steps): 10 s on 16 vCPUs (Intel Xeon).", "Our DFT code, r²SCAN single point with band energies (12 atoms, 50 k-points, bands at 103 k-points): 9 s on 16 vCPUs (Intel Xeon).", "Our DFT code, r²SCAN single point with band energies, 2 runs (12 atoms, 50 k-points): 17 s (bands at 15 k-points) and 18 s (bands at 31 k-points) on 4 vCPUs (Intel Xeon).", "Our DFT code, r²SCAN+SOC single point with band energies (12 atoms, 36 k-points, bands at 11 k-points): 12 s on 16 vCPUs (Intel Xeon).", "Together these used 16 vCPU-minutes."]}}